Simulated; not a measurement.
{"formula": "LuP3O9", "space_group": "Cc", "property": "phonon spectrum", "method": {"name": "harmonic phonons by finite displacements in r²SCAN", "program": "The DFT code for the forces and phonopy 4.13 for the dynamical matrices, with our own scripts for the force constants, their interpolation and the sums", "known_error": "In our tests of r²SCAN on insulators without moments, the highest optical frequency at Γ, without any longitudinal shift, was typically 1.3% from the measured one (91 crystals) and the entropy at 298 K 1.2% (62), with nine in ten within about 6 and 4%, but one soft polar mode was 30% too low. Those tests had phonopy's usual interpolation, and not this one, which hasn't been tested against measurement. It's least sure for the softest sound waves, which it can make too stiff or too soft, and so for the displacements, above all in layers, chains or molecules."}, "notes": ["The force constants are from frozen waves at 6 distinct wavevectors, on a superlattice that is at least 13 Å across.", "The LO–TO splitting is from Born charges and ε∞ found by perturbation theory with r²SCAN.", "The optical frequencies at Γ are without the shift of the longitudinal modes.", "The sums over the modes are given whether or not the crystal survives to each temperature, and leave out anharmonicity and thermal expansion.", "An instability between the calculated wavevectors could be missed, as could a weak one to a uniform strain.", "The Debye temperature is that of a Debye spectrum with the same mean frequency, and can lie far from the usual one, which rests on the sound waves.", "Wavevectors q are in the reciprocal axes of the conventional cell.", "The remaining notes are on the crystal's structure and ground state.", "The gap in r²SCAN is typically 20 to 30% too narrow, by our tests."], "caution": "The crystal's structure or ground state is in some doubt; see the notes after the results.", "values": {"has_imaginary_modes": false, "highest_frequency_cm-1": 1332, "optical_frequencies_at_gamma_cm-1": [61, 77, 78, 88, 98, 104, 108, 112, 116, 130, 141, 143, 157, 157, 181, 199, 204, 209, 212, 228, 234, 237, 248, 269, 278, 292, 301, 322, 334, 342, 351, 355, 370, 392, 395, 408, 427, 436, 458, 470, 474, 495, 500, 510, 516, 528, 531, 549, 552, 586, 586, 670, 699, 713, 738, 759, 783, 940, 989, 1008, 1050, 1086, 1089, 1121, 1123, 1130, 1168, 1171, 1201, 1229, 1239, 1239, 1245, 1251, 1329], "highest_longitudinal_frequency_at_gamma_cm-1": 1332, "frequencies_at_zone_boundary_cm-1": {"q = (1/2, 1/2, 1/2)": [43, 54, 58, 66, 72, 80, 83, 87, 102, 113, 116, 127, 129, 134, 149, 157, 164, 182, 194, 204, 212, 214, 224, 229, 237, 247, 269, 274, 291, 295, 333, 336, 343, 348, 356, 362, 396, 403, 421, 425, 440, 440, 480, 490, 495, 504, 508, 511, 527, 530, 548, 560, 590, 592, 678, 682, 726, 732, 773, 777, 958, 962, 1041, 1065, 1092, 1117, 1118, 1126, 1149, 1158, 1183, 1184, 1230, 1238, 1242, 1252, 1307, 1317], "q = (1, 0, 1/2)": [43, 43, 68, 68, 78, 78, 84, 84, 109, 109, 130, 130, 133, 133, 164, 164, 175, 175, 192, 192, 215, 215, 227, 227, 240, 240, 275, 275, 294, 294, 335, 335, 340, 340, 361, 361, 391, 391, 421, 421, 444, 444, 486, 486, 497, 497, 509, 509, 542, 542, 557, 557, 587, 587, 681, 681, 730, 730, 772, 772, 968, 968, 1036, 1036, 1108, 1108, 1123, 1123, 1148, 1148, 1187, 1187, 1233, 1233, 1248, 1248, 1325, 1325], "q = (1, 0, 0)": [45, 59, 59, 67, 68, 76, 89, 100, 109, 115, 119, 121, 131, 140, 156, 160, 170, 183, 194, 200, 208, 212, 231, 232, 235, 246, 277, 278, 290, 300, 323, 331, 346, 352, 353, 374, 385, 395, 406, 431, 440, 457, 467, 484, 499, 505, 515, 521, 527, 540, 548, 555, 586, 597, 672, 700, 706, 742, 758, 781, 940, 996, 1019, 1060, 1095, 1114, 1121, 1128, 1144, 1166, 1173, 1192, 1232, 1234, 1240, 1252, 1321, 1328], "q = (0, 0, 1/2)": [45, 45, 53, 53, 65, 65, 92, 92, 96, 96, 114, 114, 138, 138, 156, 156, 177, 177, 200, 200, 207, 207, 233, 233, 242, 242, 275, 275, 298, 298, 340, 340, 343, 343, 357, 357, 395, 395, 422, 422, 441, 441, 489, 489, 499, 499, 511, 511, 530, 530, 558, 558, 589, 589, 681, 681, 726, 726, 774, 774, 969, 969, 1041, 1041, 1097, 1097, 1119, 1119, 1149, 1149, 1189, 1189, 1239, 1239, 1244, 1244, 1325, 1325], "q = (1/2, 1/2, 0)": [50, 56, 58, 63, 72, 76, 86, 90, 97, 111, 115, 123, 133, 143, 150, 160, 164, 185, 190, 204, 206, 213, 222, 233, 235, 248, 269, 279, 292, 298, 323, 334, 345, 352, 355, 374, 392, 398, 405, 434, 436, 458, 470, 478, 500, 502, 511, 513, 530, 540, 547, 551, 592, 594, 673, 699, 706, 738, 775, 777, 940, 991, 1017, 1082, 1092, 1116, 1123, 1128, 1135, 1167, 1176, 1187, 1230, 1237, 1242, 1251, 1309, 1316]}, "dispersion_cm-1": {"(ζ, 0, 0)": {"ζ = 0": [0, 0, 0, 61, 78, 78, 88, 98, 104, 108, 112, 116, 130, 141, 144, 157, 164, 181, 199, 205, 209, 224, 234, 237, 238, 254, 277, 278, 292, 301, 322, 335, 342, 351, 355, 370, 392, 396, 408, 428, 436, 458, 470, 474, 495, 500, 510, 517, 528, 545, 552, 552, 586, 593, 672, 699, 713, 741, 759, 783, 940, 989, 1008, 1054, 1089, 1121, 1123, 1129, 1147, 1168, 1171, 1205, 1229, 1239, 1241, 1245, 1317, 1329], "ζ = 1/2*": [42, 43, 53, 55, 66, 82, 96, 96, 105, 106, 117, 119, 126, 143, 149, 153, 174, 178, 196, 203, 208, 221, 232, 235, 237, 249, 277, 277, 290, 301, 324, 333, 345, 352, 352, 372, 388, 396, 407, 430, 438, 457, 469, 479, 496, 503, 513, 517, 529, 543, 551, 553, 586, 595, 672, 699, 709, 740, 759, 782, 940, 992, 1014, 1057, 1092, 1118, 1122, 1129, 1145, 1168, 1171, 1198, 1231, 1237, 1241, 1249, 1320, 1329], "ζ = 1": [45, 59, 59, 67, 68, 76, 89, 100, 109, 115, 119, 121, 131, 140, 156, 160, 170, 183, 194, 200, 208, 212, 231, 232, 235, 246, 277, 278, 290, 300, 323, 331, 346, 352, 353, 374, 385, 395, 406, 431, 440, 457, 467, 484, 499, 505, 515, 521, 527, 540, 548, 555, 586, 597, 672, 700, 706, 742, 758, 781, 940, 996, 1019, 1060, 1095, 1114, 1121, 1128, 1144, 1166, 1173, 1192, 1232, 1234, 1240, 1252, 1321, 1328]}, "(0, ζ, 0)": {"ζ = 0": [0, 0, 0, 61, 77, 78, 89, 98, 104, 109, 112, 116, 130, 142, 143, 157, 158, 189, 202, 204, 210, 212, 228, 235, 248, 254, 269, 278, 293, 301, 322, 334, 342, 351, 355, 370, 395, 400, 408, 427, 438, 458, 470, 474, 495, 510, 516, 525, 531, 537, 549, 553, 586, 587, 670, 706, 716, 738, 759, 784, 940, 991, 1050, 1051, 1086, 1115, 1123, 1130, 1141, 1169, 1174, 1201, 1229, 1239, 1240, 1251, 1291, 1332], "ζ = 1/2*": [46, 52, 53, 69, 73, 76, 85, 88, 99, 108, 117, 127, 133, 147, 151, 156, 164, 186, 192, 199, 205, 213, 223, 232, 236, 248, 268, 280, 294, 299, 323, 337, 342, 348, 359, 373, 391, 399, 405, 434, 437, 458, 470, 479, 496, 506, 511, 515, 530, 537, 545, 554, 592, 593, 673, 700, 706, 738, 774, 777, 940, 992, 1018, 1081, 1095, 1115, 1117, 1133, 1136, 1167, 1177, 1187, 1230, 1237, 1239, 1254, 1308, 1315], "ζ = 1": [45, 59, 59, 67, 68, 76, 89, 100, 109, 115, 119, 121, 131, 140, 156, 160, 170, 183, 194, 200, 208, 212, 231, 232, 235, 246, 277, 278, 290, 300, 323, 331, 346, 352, 353, 374, 385, 395, 406, 431, 440, 457, 467, 484, 499, 505, 515, 521, 527, 540, 548, 555, 586, 597, 672, 700, 706, 742, 758, 781, 940, 996, 1019, 1060, 1095, 1114, 1121, 1128, 1144, 1166, 1173, 1192, 1232, 1234, 1240, 1252, 1321, 1328]}, "(0, 0, ζ)": {"ζ = 0": [0, 0, 0, 61, 78, 78, 88, 98, 107, 108, 112, 116, 130, 141, 144, 157, 162, 181, 199, 206, 209, 227, 230, 234, 237, 248, 272, 278, 292, 302, 322, 334, 342, 351, 355, 370, 392, 397, 409, 429, 436, 458, 474, 490, 500, 506, 510, 517, 528, 535, 552, 553, 586, 593, 671, 699, 713, 739, 762, 783, 962, 989, 1008, 1056, 1089, 1109, 1121, 1124, 1131, 1168, 1171, 1202, 1239, 1239, 1242, 1245, 1319, 1329], "ζ = 1/4*": [28, 29, 41, 59, 69, 71, 87, 94, 101, 103, 111, 122, 137, 139, 146, 156, 165, 183, 197, 206, 206, 218, 233, 234, 238, 246, 273, 277, 295, 300, 329, 336, 344, 349, 354, 365, 393, 398, 410, 433, 434, 449, 483, 489, 499, 504, 508, 516, 529, 533, 555, 555, 587, 592, 673, 692, 718, 734, 766, 781, 963, 979, 1022, 1053, 1091, 1104, 1121, 1121, 1138, 1160, 1179, 1198, 1239, 1239, 1243, 1245, 1321, 1328], "ζ = 1/2": [45, 45, 53, 53, 65, 65, 92, 92, 96, 96, 114, 114, 138, 138, 156, 156, 177, 177, 200, 200, 207, 207, 233, 233, 242, 242, 275, 275, 298, 298, 340, 340, 343, 343, 357, 357, 395, 395, 422, 422, 441, 441, 489, 489, 499, 499, 511, 511, 530, 530, 558, 558, 589, 589, 681, 681, 726, 726, 774, 774, 969, 969, 1041, 1041, 1097, 1097, 1119, 1119, 1149, 1149, 1189, 1189, 1239, 1239, 1244, 1244, 1325, 1325]}}, "density_of_states": {"bin_width_cm-1": 100, "percent_of_modes": [11, 14, 14, 10, 10, 11, 3, 5, 0, 3, 4, 9, 5, 3]}, "mean_frequency_cm-1": 524, "mean_frequency_by_element_cm-1": {"Lu": 131, "P": 650, "O": 525}, "debye_temperature_of_the_mean_frequency_K": 1005, "widest_gap_cm-1": 156, "branch_groups": [{"branches": 26, "range_cm-1": [0, 255], "kinetic_energy_percent": {"O": 64, "Lu": 22, "P": 14}}, {"branches": 2, "range_cm-1": [268, 280], "kinetic_energy_percent": {"O": 82, "P": 12}}, {"branches": 2, "range_cm-1": [289, 302], "kinetic_energy_percent": {"O": 83, "P": 15}}, {"branches": 6, "range_cm-1": [322, 374], "kinetic_energy_percent": {"O": 88, "P": 10}}, {"branches": 6, "range_cm-1": [385, 458], "kinetic_energy_percent": {"O": 89, "P": 11}}, {"branches": 10, "range_cm-1": [467, 560], "kinetic_energy_percent": {"O": 66, "P": 33}}, {"branches": 2, "range_cm-1": [585, 597], "kinetic_energy_percent": {"O": 75, "P": 24}}, {"branches": 4, "range_cm-1": [670, 742], "kinetic_energy_percent": {"P": 55, "O": 45}}, {"branches": 2, "range_cm-1": [758, 784], "kinetic_energy_percent": {"P": 72, "O": 28}}, {"branches": 2, "range_cm-1": [940, 996], "kinetic_energy_percent": {"O": 84, "P": 16}}, {"branches": 10, "range_cm-1": [1008, 1205], "kinetic_energy_percent": {"O": 79, "P": 21}}, {"branches": 4, "range_cm-1": [1229, 1255], "kinetic_energy_percent": {"O": 57, "P": 43}}, {"branches": 2, "range_cm-1": [1291, 1332], "kinetic_energy_percent": {"O": 58, "P": 42}}], "zero_point_energy_meV_per_atom": 97.4, "vibrational_free_energy_meV_per_atom": {"50 K": 97, "100 K": 95, "200 K": 87, "298 K": 72, "600 K": -4, "1000 K": -154}, "vibrational_entropy_J_per_K_mol_atoms": {"50 K": 1.7, "100 K": 5.1, "200 K": 11.7, "298 K": 17.2, "600 K": 30.2, "1000 K": 41.6}, "isochoric_heat_capacity_J_per_K_mol_atoms": {"50 K": 3.1, "100 K": 6.9, "200 K": 12.3, "298 K": 15.7, "600 K": 21.0, "1000 K": 23.3}, "isochoric_specific_heat_at_298_K_J_per_g_K": 0.496, "mean_on_site_force_constant_N_per_m": {"Lu": 265, "P": 1050, "O": 399}, "rms_displacement_along_one_axis_at_298_K_Å": {"Lu": 0.084, "P": 0.087, "O": 0.123}, "rms_displacement_along_one_axis_at_0_K_Å": {"Lu": 0.033, "P": 0.042, "O": 0.064}, "rms_displacement_by_axis_at_298_K_Å": {"Lu": {"a": 0.078, "b": 0.085, "c": 0.082}, "P": {"a": 0.085, "b": 0.086, "c": 0.086}, "O": {"a": 0.119, "b": 0.123, "c": 0.122}}}, "structure": {"cell": {"a": 14.032, "b": 6.687, "c": 9.972, "beta": 127.51}, "sites": [["Lu", "4a", 0, 0.2338, 0], ["P", "4a", 0.1499, 0.4129, 0.8336], ["P", "4a", 0.2574, 0.0778, 0.773], ["P", "4a", 0.3497, 0.3951, 0.6651], ["O", "4a", 0.0626, 0.3226, 0.8542], ["O", "4a", 0.1024, 0.4863, 0.1709], ["O", "4a", 0.1359, -0.0075, 0.1275], ["O", "4a", 0.2291, 0.4289, 0.4798], ["O", "4a", 0.2476, 0.2489, 0.876], ["O", "4a", 0.3213, 0.1828, 0.7037], ["O", "4a", 0.3441, 0.0718, 0.3988], ["O", "4a", 0.3633, 0.4531, 0.285], ["O", "4a", 0.4524, 0.3716, 0.6594]], "relaxed_in": "r²SCAN", "starting_structure": "a calculated one from the Materials Project"}, "ground_state": {"method": "r²SCAN", "program": "dft", "energy_above_hull_meV_per_atom": 11, "magnetic_order": "none"}, "notes_on_the_results": {"notes": ["For the interpolation, each force constant, apart from the dipoles' part, which is summed by Ewald's method, is shared among its pair's periodic images, with weights that fall as the seventh power of their distance, and the shares are then adjusted to meet Born and Huang's conditions of rotational invariance and zero stress. That leaves the modes at the superlattice's own wavevectors as they were calculated.", "The zone's boundary is listed only where a wave doubles the cell. The softest mode there has 43% of its kinetic energy on O, 40% on Lu and 17% on P. O moves furthest.", "The dispersion's lines are in the reciprocal axes of the conventional cell, and run from Γ up to the wave that doubles the primitive cell. A point with * is interpolated, which is least sure for the lowest branches, and can make a real mode imaginary, or an imaginary one real. At ζ = 0 the longitudinal modes have their shift for that direction.", "The remaining notes are on the crystal's structure and ground state.", "The crystal lies 11 meV per atom above another structure of this formula, one from the Materials Project in space group P2_1/m."]}, "run_times": {"this_property": ["r²SCAN single point (26 atoms, 32 k-points): 55 s on 4 vCPUs (Intel Xeon).", "r²SCAN single point, 351 runs: from 7 s (26 atoms, 32 k-points) to 64 s (52 atoms, 16 k-points) on 16 vCPUs, summing to 2.2 h.", "r²SCAN DFPT permittivity and Born charges with their ground state (26 atoms, 30 k-points, further k-points of its own for the field's response): 70 s on 16 vCPUs (Intel Xeon).", "phonopy, phonon spectrum and thermal properties from given force constants (26 atoms): 10 s on 4 vCPUs (AMD EPYC).", "phonopy, phonon spectrum and thermal properties from given force constants (26 atoms): 97 s on 1 vCPU (Intel Xeon).", "phonopy, phonon density of states from given force constants (26 atoms): 35 s on 1 vCPU (Intel Xeon).", "phonopy, phonon dispersion from given force constants (26 atoms): 1 s on 1 vCPU (Intel Xeon).", "Together these used 36 vCPU-hours."]}}